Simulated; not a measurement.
{"series": "The electrons' wind on dissolved V in conductors for wiring", "what_changes": "the conductor, and the jump where it has several", "about": "These values are gathered from the members' own records, and the series may have further members that aren't given here. A pair of members is compared in the methods that have both. The methods disagree on it if two put it in opposite orders, each by more than any stated margin, and it's otherwise too close to tell if one is within that margin. Signs are counted likewise. A percentage is null where the mean size is within the margin. Agreement between methods doesn't show that they're right.", "quantities": [{"quantity": "the wind's coefficient K, in µΩ·cm, for a current along the jump", "methods_and_checks": ["By our own script, with one relaxation time, on Hamiltonians from plane-wave PAW DFT, for a named jump into a vacancy in the bulk. K is the current's work over the whole jump, divided by the jump's length, the charge e and the current density. It's negative where the atom is pushed along the electrons' flow, towards the anode, and K over the metal's resistivity is the wind's part of this jump's effective charge Z*. The field's direct force isn't in it. An element's measured Z* combines all the jumps that carry it through the crystal, and a solute's also has the flow of vacancies around it. This method missed its lab check. Against 14 firmly measured effective charges times resistivities, nearly all in noble or simple metals, the main method had the wrong sign in 1 (sodium, whose cold cell distorted), and erred by a factor of 1.7 on average, with a wrong sign counted as tenfold. Against 14 less certain ones it had the wrong sign in 4, and the factor was 3.3. In transition metals its sign was wrong in 3 of 4. Most measurements include the direct force, and laboratories differ severalfold. We found none for Ru, Mo, Rh, Ir, W or a compound."], "members": [{"member": "V's jump of 2.53 Å along [0 0.5 0.5] in Cu", "note": "The band itself, on fewer k-points, had its top at 0.67 eV. In r²SCAN the atom's d shell abruptly changes its filling, so K is rough. The straight line between two Hamiltonians is an assumption, and these runs can't say whether a real atom has such states. The functionals differ widely here. A magnetic defect's scattering depends on how near each puts its spin-split levels to the Fermi level, so the first one's value is no surer than the others'. The search found moments, which the wind's runs have, but the path was relaxed without them.", "r²SCAN": -394.0, "PBEsol": -555.0, "RPBE": -534.0}, {"member": "V's jump of 2.64 Å along [0.33 0.67 0.5] in Ru", "note": "With its copies this jump leads through the whole crystal. For a current along c, r²SCAN gives 113. For a current across c, r²SCAN gives 139. K's real sign may be the opposite, since this method often had the wrong sign against the few, uncertain measurements in transition metals.", "r²SCAN": 122.0, "PBEsol": 112.0, "RPBE": 119.0, "LAK": 133.0}, {"member": "V's jump of 2.69 Å along [0 0.5 0.5] in Rh", "note": "K's real sign may be the opposite, since this method often had the wrong sign against the few, uncertain measurements in transition metals. In r²SCAN the atom's d shell abruptly changes its filling, so K is rough. The straight line between two Hamiltonians is an assumption, and these runs can't say whether a real atom has such states. The search found moments, which the wind's runs have, but the path was relaxed without them.", "r²SCAN": 116.0, "PBEsol": 120.0, "RPBE": 122.0}, {"member": "V's jump of 2.70 Å along [1 1 0] in Ru", "note": "With its copies this jump leads only within layers. K's real sign may be the opposite, since this method often had the wrong sign against the few, uncertain measurements in transition metals.", "r²SCAN": 133.0, "PBEsol": 128.0, "RPBE": 135.0, "LAK": 140.0}, {"member": "V's jump of 2.72 Å along [0 0.5 0.5] in Ir", "note": "K's real sign may be the opposite, since this method often had the wrong sign against the few, uncertain measurements in transition metals. In r²SCAN the atom's d shell abruptly changes its filling, so K is rough. The straight line between two Hamiltonians is an assumption, and these runs can't say whether a real atom has such states. The search found moments, which the wind's runs have, but the path was relaxed without them.", "r²SCAN": 141.0, "PBEsol": 151.0, "RPBE": 154.0}, {"member": "V's jump of 2.73 Å along [0.5 0.5 0.5] in Mo", "note": "K's real sign may be the opposite, since this method often had the wrong sign against the few, uncertain measurements in transition metals.", "r²SCAN": 74.0, "PBEsol": 79.0, "RPBE": 82.0, "LAK": 78.0}, {"member": "V's jump of 2.86 Å along [0.5 0.5 0.5] in Ta", "note": "K's real sign may be the opposite, since this method often had the wrong sign against the few, uncertain measurements in transition metals. The search found moments, which the wind's runs have, but the path was relaxed without them.", "r²SCAN": 105.0, "PBEsol": 111.0, "RPBE": 115.0}, {"member": "V's jump of 2.74 Å along [0.5 0.5 0.5] in W", "note": "K's real sign may be the opposite, since this method often had the wrong sign against the few, uncertain measurements in transition metals.", "r²SCAN": 19.0, "PBEsol": 48.0, "RPBE": 35.0, "LAK": 6.0}, {"member": "V's jump of 2.83 Å along [0 0.5 0.5] in Al", "note": "The band itself, on fewer k-points, had its top at 1.70 eV. The search found moments, which the wind's runs have, but the path was relaxed without them.", "r²SCAN": -817.0, "PBEsol": -1093.0, "RPBE": -959.0}, {"member": "V's jump of 2.86 Å along [0.5 0.5 0.5] in Nb", "note": "K's real sign may be the opposite, since this method often had the wrong sign against the few, uncertain measurements in transition metals. The search found moments, which the wind's runs have, but the path was relaxed without them.", "r²SCAN": 85.0, "PBEsol": 87.0, "RPBE": 97.0}, {"member": "V's jump of 2.77 Å along [0 0.5 0.5] in Pd"}, {"member": "V's jump of 2.79 Å along [0 0.5 0.5] in Pt"}, {"member": "V's jump of 2.90 Å along [0 0.5 0.5] in Ag", "note": "The band itself, on fewer k-points, had its top at 0.76 eV. In r²SCAN the atom's d shell abruptly changes its filling, so K is rough. The straight line between two Hamiltonians is an assumption, and these runs can't say whether a real atom has such states. The functionals differ widely here. A magnetic defect's scattering depends on how near each puts its spin-split levels to the Fermi level, so the first one's value is no surer than the others'. The search found moments, which the wind's runs have, but the path was relaxed without them.", "r²SCAN": -357.0, "PBEsol": -527.0, "RPBE": -529.0}, {"member": "V's jump of 2.92 Å along [0 0.5 0.5] in Au", "note": "The band itself, on fewer k-points, had its top at 0.98 eV. In r²SCAN the atom's d shell abruptly changes its filling, so K is rough. The straight line between two Hamiltonians is an assumption, and these runs can't say whether a real atom has such states. In r²SCAN two of its states lie within 0.01 eV at the start or the middle, which is too close to rank surely. The other would give another K, since each state feels its own force, and a switch has a share too. The functionals differ widely here. A magnetic defect's scattering depends on how near each puts its spin-split levels to the Fermi level, so the first one's value is no surer than the others'. The search found moments, which the wind's runs have, but the path was relaxed without them.", "r²SCAN": -132.0, "PBEsol": -421.0, "RPBE": -421.0}]}]}